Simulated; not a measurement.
{"material": "amorphous SiO₂/largely crystalline HfO₂ with an oxide layer of 75% Na and 25% Ti", "family": "dipole layers between amorphous silica and largely crystalline hafnia", "design": {"dopant": "Ti", "codopant": "Na", "share": 75}, "added_cations_1e14_per_cm2": {"Na": 5.44, "Ti": 1.81}, "method": "Learned potentials made this structure. NEP89 quenched the two films, and PET-MAD relaxed them, and then, with every mass set to 25 u, melted the middle of the stack at 5000 K, held it at 3200 K for 4.5 ps, cooled it to 1400 K in 9 ps and then to 100 K, and relaxed it. r²SCAN at 500 eV (PAW, Γ point, dipole correction) then relaxed it for up to 12 steps, towards 0.12 eV/Å. Atoms tagged 0 stayed where the potentials put them, and those tagged 2 moved as one body. The undoped stacks' and crystalline oxides' values were calculated beforehand in the DFT code, with the same PAW files. A threshold shift is the vacuum step of a blank, which is the same stack with a layer of HfO₂, less this stack's.", "check_against_measurements": "This method missed its check: for six elements, differences between mean shifts were 0.32 V off, where 0.25 was allowed and predicting no change gives 0.44. That supports a large change's direction, and not its size. The other quantities are unchecked. No measured shift was compared for Na. Measured with Ti alone, in other stacks: about +0.25 V for 1 nm of its oxide (Maeng et al., Applied Physics Letters 96, 082905, 2010).", "limits": "There is no silicon channel, gate metal or fixed charge, and the layer was put at the interface by hand. The potentials have no explicit long-range electrostatics. PET-MAD's energies favour large dipoles more than r²SCAN's do, so it probably exaggerates differences between layers. The slab's free faces can set its gap. The melt's height is fixed by an assumed volume for each oxide, which the added thickness mostly repeats.", "note": "This is one small glass. Its step scatters from glass to glass by 0.6 to 1.2 V, depending on the layer, so only the mean of many is a prediction. A state's shares are as the DFT code divides it among the atoms, and another division would give other shares.", "zero_of_the_shifts": "The blank only adds HfO₂ to HfO₂, which should shift nothing, yet its vacuum step lies 0.26 ± 0.05 V from that of the stack with no layer, for an unknown cause. So the zero of these shifts is unsure by about that much, and those from the blank were mostly more negative than the measured ones.", "threshold_shift_of_all_cells_V": {"mean": -1.309, "standard_error": 0.075, "cells": 128, "mean_from_the_stack_with_no_layer": -1.045}, "r2SCAN": {"vacuum_step_hafnia_less_silica_eV": -0.846, "slab_gap_eV": 2.915, "highest_filled_state_shares": {"O": 0.94, "Si": 0.01, "Hf": 0.04, "Na": 0.0, "Ti": 0.0}, "lowest_empty_state_shares": {"O": 0.2, "Si": 0.0, "Hf": 0.04, "Na": 0.0, "Ti": 0.75}, "threshold_shift_V": -0.747, "largest_force_left_eV_per_angstrom": 0.117, "dopants": {"Na": {"effective_coordination_number": 3.44, "oxygen_bond_angstrom": 2.371, "share_of_its_oxygens_on_Si": 0.71, "share_of_its_oxygens_on_Hf": 0.29}, "Ti": {"effective_coordination_number": 4.41, "oxygen_bond_angstrom": 1.895, "share_of_its_oxygens_on_Si": 0.1, "share_of_its_oxygens_on_Hf": 0.9}}, "Si_O_Si_bridges": 44, "oxygens_on_one_Si": 8, "O_O_bonds": 0}, "structure_from_the_learned_potentials": {"cell_angstrom": [10.5, 10.5, 28.0], "elements": "O O O Si O O Si O O Si Si Si O O Si Si O Si O Si O Si Si Si O O Si O Si O O O Si Si O O Si O O Si O O Si O O O O O O O O O O Si O Si Si O O Si O O O O O O O O Si O O O O O O O Hf Hf Hf Hf Hf Hf O Hf O Hf O O O O Hf O Hf O O O Hf O O Hf O O O O O O Hf Hf O O O O Hf Hf O O O O O O O O O O Hf O O O O O Hf Hf Hf Hf O Hf O Hf O O O O O Hf O O O Na Na Ti O O O Na Na Ti Na O Na", "tags": "100100001000001110111101111100100010100001000010111100110001100001110101211222212111111212221122221122111111212121212111212221212211222212121221111111111111111", "positions_angstrom": [[0.935, 10.319, 12.973], [1.394, 6.51, 7.328], [8.62, 4.161, 5.07], [0.768, 6.912, 10.853], [8.257, 10.079, 8.61], [5.277, 7.773, 5.542], [3.845, 8.242, 6.11], [9.301, 0.424, 6.508], [4.938, 8.447, 10.022], [4.896, 7.31, 8.82], [1.675, 0.043, 8.696], [8.517, 4.153, 8.198], [9.757, 8.275, 7.242], [2.667, 0.768, 7.659], [8.442, 9.925, 10.241], [6.761, 1.864, 11.226], [3.657, 4.28, 11.423], [6.628, 7.547, 6.396], [4.543, 5.934, 9.582], [4.147, 0.902, 12.828], [3.876, 2.236, 9.671], [7.698, 8.077, 12.421], [4.367, 3.67, 6.113], [4.712, 8.41, 11.646], [9.926, 10.357, 10.757], [0.115, 6.029, 12.013], [9.799, 6.247, 13.45], [1.135, 8.356, 11.398], [2.022, 5.938, 5.945], [6.277, 7.185, 7.963], [7.356, 0.388, 10.887], [3.202, 4.806, 5.978], [3.911, 0.792, 6.648], [8.727, 9.536, 7.159], [6.372, 2.46, 9.694], [3.847, 7.892, 7.714], [0.878, 9.96, 11.416], [3.892, 2.138, 5.69], [4.679, 3.568, 7.702], [0.535, 7.675, 8.048], [0.061, 2.708, 6.239], [8.28, 6.606, 12.837], [7.195, 4.681, 5.74], [7.486, 8.92, 6.328], [1.434, 8.998, 8.292], [0.747, 5.16, 5.228], [9.826, 4.909, 14.284], [3.81, 9.864, 5.867], [10.467, 7.068, 9.44], [7.8, 2.813, 11.951], [8.191, 8.449, 10.902], [2.988, 1.803, 12.131], [7.202, 4.192, 7.278], [10.064, 4.243, 5.89], [10.469, 7.53, 14.232], [3.543, 5.784, 10.881], [5.148, 2.332, 8.631], [7.341, 6.294, 5.679], [0.371, 0.977, 8.494], [2.918, 2.831, 10.858], [1.947, 0.038, 10.299], [2.702, 7.331, 5.356], [9.688, 4.899, 7.341], [8.979, 2.593, 8.315], [5.714, 4.137, 5.262], [2.063, 6.092, 10.309], [1.441, 3.143, 10.425], [8.605, 4.729, 9.64], [9.943, 1.676, 7.363], [3.832, 7.025, 11.924], [5.21, 1.019, 7.644], [4.123, 9.763, 12.34], [9.992, 0.844, 22.93], [3.273, 7.408, 18.18], [8.274, 1.61, 17.182], [1.243, 3.237, 20.914], [2.995, 4.655, 21.395], [1.242, 1.992, 22.502], [8.248, 7.237, 22.505], [6.803, 5.837, 17.409], [6.494, 4.656, 21.394], [8.256, 2.983, 18.748], [10.117, 1.861, 18.875], [8.082, 8.378, 18.884], [6.082, 7.993, 12.399], [3.344, 0.738, 16.324], [4.892, 4.929, 17.341], [8.254, 8.486, 20.922], [2.564, 9.625, 15.383], [1.244, 5.765, 21.115], [9.995, 9.901, 21.408], [1.246, 8.486, 20.922], [1.464, 2.76, 18.659], [6.259, 7.307, 18.677], [9.998, 8.533, 22.884], [2.994, 8.535, 22.878], [8.244, 1.99, 22.5], [2.992, 3.287, 22.87], [2.802, 5.99, 15.565], [2.805, 5.612, 17.391], [9.993, 3.286, 22.875], [4.743, 0.516, 21.111], [8.766, 6.701, 18.096], [1.335, 1.29, 16.928], [7.048, 7.355, 15.973], [9.619, 10.322, 15.392], [4.664, 8.686, 18.817], [0.706, 9.319, 14.736], [4.746, 5.769, 21.107], [1.119, 4.173, 17.204], [6.491, 3.286, 22.866], [0.672, 9.114, 17.037], [2.992, 9.903, 21.404], [6.477, 0.614, 17.414], [2.999, 6.092, 22.923], [6.49, 1.976, 19.01], [8.246, 0.513, 21.116], [9.926, 4.42, 19.273], [3.953, 1.113, 14.423], [2.989, 4.324, 19.194], [2.993, 0.846, 22.926], [4.656, 9.936, 17.266], [1.242, 0.514, 21.117], [4.741, 3.243, 20.911], [6.493, 9.904, 21.403], [5.117, 2.014, 16.854], [6.495, 6.093, 22.922], [8.37, 4.4, 17.163], [8.25, 3.237, 20.914], [8.246, 5.766, 21.111], [10.008, 0.337, 17.392], [4.843, 3.209, 18.613], [4.742, 1.992, 22.496], [4.747, 7.239, 22.501], [9.994, 6.091, 22.927], [9.995, 4.652, 21.399], [9.986, 9.479, 19.242], [1.246, 7.238, 22.506], [6.481, 9.786, 19.241], [6.496, 8.535, 22.875], [2.893, 9.636, 19.327], [4.745, 8.491, 20.919], [6.491, 0.846, 22.924], [1.353, 8.409, 18.722], [6.588, 10.289, 15.486], [8.147, 9.077, 13.574], [0.922, 6.518, 18.155], [8.481, 3.05, 14.137], [7.425, 4.963, 11.372], [7.796, 9.064, 15.41], [6.667, 4.496, 19.185], [8.206, 9.552, 17.316], [3.234, 1.892, 18.457], [3.984, 7.838, 14.978], [9.764, 2.686, 10.692], [10.049, 5.296, 17.741], [0.76, 4.667, 9.038], [5.52, 1.528, 12.225], [1.526, 4.49, 14.534]]}, "structure_after_r2SCAN": {"cell_angstrom": [10.5, 10.5, 28.0], "elements": "O O O Si O O Si O O Si Si Si O O Si Si O Si O Si O Si Si Si O O Si O Si O O O Si Si O O Si O O Si O O Si O O O O O O O O O O Si O Si Si O O Si O O O O O O O O Si O O O O O O O Hf Hf Hf Hf Hf Hf O Hf O Hf O O O O Hf O Hf O O O Hf O O Hf O O O O O O Hf Hf O O O O Hf Hf O O O O O O O O O O Hf O O O O O Hf Hf Hf Hf O Hf O Hf O O O O O Hf O O O Na Na Ti O O O Na Na Ti Na O Na", "tags": "100100001000001110111101111100100010100001000010111100110001100001110101211222212111111212221122221122111111212121212111212221212211222212121221111111111111111", "positions_angstrom": [[0.974, 10.47, 12.842], [1.394, 6.51, 7.328], [8.62, 4.161, 5.07], [0.784, 6.894, 10.86], [8.257, 10.079, 8.61], [5.277, 7.773, 5.542], [3.845, 8.242, 6.11], [9.301, 0.424, 6.508], [4.946, 8.47, 9.976], [4.896, 7.31, 8.82], [1.675, 0.043, 8.696], [8.517, 4.153, 8.198], [9.757, 8.275, 7.242], [2.667, 0.768, 7.659], [8.411, 9.848, 10.206], [6.793, 1.799, 11.185], [3.626, 4.307, 11.431], [6.628, 7.547, 6.396], [4.575, 5.936, 9.6], [4.128, 0.913, 12.679], [3.876, 2.264, 9.654], [7.742, 7.936, 12.188], [4.367, 3.67, 6.113], [4.758, 8.417, 11.59], [9.901, 10.258, 10.692], [0.206, 5.923, 12.004], [9.808, 6.184, 13.392], [1.084, 8.336, 11.472], [2.022, 5.938, 5.945], [6.277, 7.185, 7.963], [7.32, 0.288, 10.885], [3.202, 4.806, 5.978], [3.911, 0.792, 6.648], [8.727, 9.536, 7.159], [6.398, 2.431, 9.665], [3.847, 7.892, 7.714], [0.856, 9.955, 11.357], [3.892, 2.138, 5.69], [4.679, 3.568, 7.702], [0.535, 7.675, 8.048], [0.061, 2.708, 6.239], [8.314, 6.476, 12.668], [7.195, 4.681, 5.74], [7.486, 8.92, 6.328], [1.434, 8.998, 8.292], [0.747, 5.16, 5.228], [9.862, 4.924, 14.364], [3.81, 9.864, 5.867], [10.485, 7.061, 9.448], [7.843, 2.718, 11.932], [8.131, 8.301, 10.648], [2.945, 1.822, 12.036], [7.202, 4.192, 7.278], [10.064, 4.243, 5.89], [10.411, 7.5, 14.11], [3.558, 5.812, 10.884], [5.148, 2.332, 8.631], [7.341, 6.294, 5.679], [0.371, 0.977, 8.494], [2.904, 2.876, 10.804], [1.961, 0.008, 10.28], [2.702, 7.331, 5.356], [9.688, 4.899, 7.341], [8.979, 2.593, 8.315], [5.714, 4.137, 5.262], [2.103, 6.149, 10.278], [1.434, 3.208, 10.37], [8.591, 4.733, 9.64], [9.943, 1.676, 7.363], [3.849, 7.06, 11.913], [5.21, 1.019, 7.644], [4.17, 9.774, 12.244], [9.995, 0.752, 22.331], [3.266, 7.298, 17.545], [8.277, 1.569, 16.633], [1.245, 3.146, 20.315], [2.998, 4.563, 20.796], [1.245, 1.9, 21.902], [8.251, 7.145, 21.906], [6.786, 5.75, 16.806], [6.497, 4.564, 20.795], [8.254, 2.942, 18.181], [10.066, 1.794, 18.416], [8.084, 8.221, 18.309], [6.126, 7.928, 12.306], [3.311, 0.637, 16.041], [4.899, 4.84, 16.751], [8.257, 8.394, 20.323], [2.616, 9.507, 15.066], [1.247, 5.673, 20.515], [9.998, 9.809, 20.809], [1.249, 8.395, 20.322], [1.416, 2.706, 18.112], [6.268, 7.176, 18.133], [10.001, 8.441, 22.285], [2.997, 8.443, 22.279], [8.246, 1.898, 21.901], [2.995, 3.196, 22.271], [2.841, 5.834, 14.918], [2.793, 5.488, 16.744], [9.996, 3.194, 22.276], [4.746, 0.425, 20.512], [8.782, 6.588, 17.452], [1.28, 1.204, 16.516], [7.021, 7.342, 15.461], [9.612, 10.312, 14.985], [4.678, 8.532, 18.239], [0.737, 9.27, 14.463], [4.748, 5.677, 20.508], [1.153, 4.038, 16.578], [6.494, 3.194, 22.266], [0.64, 9.067, 16.572], [2.995, 9.811, 20.805], [6.49, 0.538, 16.935], [3.002, 6.0, 22.324], [6.514, 1.894, 18.507], [8.249, 0.421, 20.516], [9.952, 4.362, 18.586], [3.911, 1.142, 14.241], [2.981, 4.262, 18.603], [2.996, 0.755, 22.327], [4.744, 9.829, 16.753], [1.244, 0.423, 20.518], [4.744, 3.151, 20.312], [6.496, 9.812, 20.804], [5.118, 1.934, 16.413], [6.498, 6.001, 22.323], [8.286, 4.286, 16.545], [8.252, 3.146, 20.314], [8.249, 5.674, 20.512], [9.966, 0.278, 16.973], [4.848, 3.142, 18.067], [4.745, 1.901, 21.896], [4.75, 7.147, 21.902], [9.997, 5.999, 22.328], [9.998, 4.56, 20.8], [9.979, 9.36, 18.704], [1.248, 7.146, 21.907], [6.484, 9.66, 18.692], [6.499, 8.443, 22.276], [2.901, 9.515, 18.715], [4.748, 8.399, 20.32], [6.494, 0.754, 22.325], [1.37, 8.25, 18.164], [6.643, 10.298, 14.954], [8.342, 9.037, 13.152], [0.911, 6.412, 17.428], [8.531, 2.863, 14.266], [7.311, 4.814, 11.327], [7.839, 9.066, 14.948], [6.653, 4.423, 18.611], [8.178, 9.503, 16.839], [3.211, 1.817, 17.983], [4.029, 7.754, 14.539], [9.759, 2.721, 10.671], [10.05, 5.182, 16.951], [0.754, 4.722, 9.004], [5.482, 1.566, 12.098], [1.67, 4.282, 13.804]]}, "run_times": ["melt and quench of 2 cells with the learned potential PET-MAD, 64 runs (159 atoms): 2,550 to 6,234 s each on 4 vCPUs (AMD EPYC, Intel Xeon).", "r²SCAN relaxation, 128 runs (159 atoms): 99 to 938 s each on 16 vCPUs (AMD EPYC, Intel Xeon).", "HSE06 single point, 4 runs (159 atoms): 542 to 815 s each on 16 vCPUs (AMD EPYC, Intel Xeon)."]}